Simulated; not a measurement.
{"formula": "In2Se2S", "space_group": "C2/m", "property": "point defect", "of": {"defect": "Mg on In's site", "site": ["In", "4i", 0.3357, 0, -0.0011]}, "method": {"name": "r²SCAN+rVV10 supercell at one k-point, searched from several starting structures in PBEsol, corrected for its size, and set against HSE06's band edges", "program": "VASP 6.6.1, with our DFT code for the band edges and the permittivity, and pydefect 0.10.1 for the correction", "known_error": "Twenty-four acceptors' levels were 0.26 eV from measured ones on average, and mostly too deep, and localised holes were up to 0.8 eV too deep; formation energies were 0.5 eV off for Schottky and Frenkel pairs, nearly all in halides, and a like calculation of neutral oxygen vacancies was 0.8 eV off."}, "notes": ["Charges from +3 to −1 were calculated, in a supercell of 50 atoms whose images lie 10.4 Å apart. There, at one mean-value k-point, away from Γ, VASP relaxed 17 defect structures with PBEsol, and then, with r²SCAN+rVV10, the best at each charge that the defect held. A relaxation stops, often at its first step in the second functional, once it is predicted to gain under 4 meV more in the first or 8 meV in the second, and that gain is counted. One that runs out of steps may have up to 50 meV left. The size correction (after Kumagai and Oba) uses a static permittivity of 8.2 to 15.2 by axis. Of two sites it is on the one that is lowest at a charge of −1, by 0.19 eV in PBEsol. Its other charges were started only there, and on another site its levels may differ.", "This Mg has no valence electron left to give once the defect's charge is −1, so at +3 the further holes are on the host's atoms. Only the nearest neighbours are listed, so longer bonds may be left out.", "The remaining notes are on the crystal's structure and ground state.", "The gap in r²SCAN+rVV10 is typically 20 to 30% too narrow, by our tests."], "caution": "Some of these results are doubtful; see the notes after them.", "structure": {"cell": {"a": 20.118, "b": 3.967, "c": 6.797, "beta": 88.14}, "sites": [["In", "4i", 0.1189, 0, 0.4444], ["In", "4i", 0.3357, 0, -0.0011], ["Se", "4i", 0.1009, 0, 0.8141], ["Se", "4i", 0.4396, 0, 0.7226], ["S", "4i", 0.2209, 0, 0.2099]], "relaxed_in": "r²SCAN+rVV10", "starting_structure": "a calculated one from the Alexandria database"}, "values": {"host_band_gap_eV": 1.99, "stable_charges": [3, 0, -1], "further_charges_may_be_stable": true, "transition_levels": [{"charges": "+3/0", "above_valence_band_eV": null, "below_conduction_band_eV": null}, {"charges": "0/-1", "above_valence_band_eV": 0.51, "below_conduction_band_eV": 1.48, "kind": "hole localised at the defect"}], "formation_energy_with_fermi_level_at_valence_band_top_eV": {"+3": 1.08, "+1": 1.22, "0": 1.24, "-1": 1.74}, "formation_energy_with_fermi_level_in_mid_gap_eV": 0.75, "growth_for_these_energies": {"favours_the_defect": "most", "chemical_potentials_from_elements_at_0_K_eV": {"Mg": -3.36, "In": -1.69}, "in_equilibrium_with": ["the phases into which the crystal would decompose, in its place", "elemental Se", "solid In₂S₃ from the Materials Project", "solid In₂Se₃ (structure by analogy)", "solid MgIn₂S₄ from the Materials Project"]}, "unpaired_electrons": {"+3": 0, "0": 1, "-1": 0}, "capture_of_a_carrier": {"charge_before": 0, "captures": "electron", "zero_phonon_line_eV": 1.49, "relaxation_energy_eV": 0.42, "mean_phonon_energy_meV": 22, "huang_rhys_factor": 18.9, "classical_barrier_to_nonradiative_capture_eV": 0.67, "emission_peak_if_radiative_eV": 1.06, "emission_width_at_300_K_eV": 0.36}}, "ground_state": {"method": "r²SCAN+rVV10", "program": "our DFT code", "energy_above_hull_meV_per_atom": 45, "magnetic_order": "none"}, "notes_on_the_results": {"notes": ["The perfect crystal gains by a distortion that a defect or a carrier set off in another calculation, so it is probably unstable at 0 K, and these numbers are for the undistorted form.", "Aligned by the mean electrostatic potential, HSE06's valence-band top lies 0.28 eV below r²SCAN+rVV10's, and its conduction-band bottom 0.16 eV above r²SCAN+rVV10's, whose gap is 1.55 eV with the supercell's settings. Unless it is said below, a deep level stays put while those edges move, so its depth changes by that edge's shift.", "The level (+3/0) isn't settled, since if the localised hole comes out too deep, it comes out too near the valence band. The crossing (+3/−1) doesn't depend on that, and lies 0.17 eV above the valence-band top. At the level (0/−1) the hole is localised on a single Se (one with 2 In and 1 Mg neighbours). Its energy is taken from the orbital that it empties, in the distorted cell with that orbital filled, since r²SCAN would spread it out, and moves with the valence-band top from r²SCAN to HSE06.", "At a charge of −1, it has 3 S at 2.61 to 2.69 Å and 3 Se at 2.68 to 2.76 Å, where In had 3 S at 2.68 to 2.71 Å and 3 Se at 2.70 to 2.77 Å. At a charge of +3, it has 2 S at 2.44 Å and 2 Se at 2.46 to 2.51 Å, where In had 3 S at 2.68 to 2.71 Å and 3 Se at 2.70 to 2.77 Å (of which 1 Se is now 3.26 Å away and 1 S is now 3.48 Å away), and lies 1.0 Å off the site, and one S atom has moved 2.0 Å towards the defect's site, and two S have formed a bond of 2.06 Å. At a charge of 0 the defect has the localised hole. 61% of its orbital is on one Se, with 10% on one S nearby. The Se's 2 bonds to In, of 2.51 to 2.66 Å, lengthen by between 0.06 and 0.10 Å, and its bond to Mg, of 2.69 Å, lengthens by 0.07 Å. The Se moves 0.30 Å relative to those neighbours.", "At a charge of +1 it or the atoms near it can rearrange, but the best such structure that was found misses being stable by 0.03 eV where it comes nearest: it has 3 Se at 2.60 to 2.71 Å and 3 S at 2.61 to 2.78 Å, where In had 3 S at 2.68 to 2.71 Å and 3 Se at 2.70 to 2.77 Å, and one S atom has moved 2.3 Å off its site, and two S have formed a bond of 2.09 Å.", "These energies put the crystal 45 meV per atom above its competing phases of other formulas, so it is taken as level with them, which narrows the chemical potentials' range or fixes them.", "At a charge of 0 the defect can capture an electron from the conduction-band bottom, which frees 1.49 eV. The atoms then move, by 4.6 amu^½ Å in mass-weighted distance, and give 0.42 eV to phonons, so the emission peaks at 1.06 eV. Of that relaxation, 0.11 eV is the correction for the cell's size, mostly for the ions' polarisation beyond it. The motion and its forces are only those within the cell. By the forces that set off that motion, the phonons' mean energy is 22 meV, and so the Huang–Rhys factor is 19. That makes the band 0.23 eV wide at half its height in the cold, and 0.36 eV at 300 K. The two states' parabolas cross 0.67 eV up, which is the classical barrier to capture without light. Any error in HSE06's gap passes into these energies. Stiff modes rule the phonons' mean energy, so the Huang–Rhys factor is a lower bound. In our tests in GaN, this method's emission peaks were 0.15 to 0.9 eV too low.", "These numbers aren't settled, and are only for information. Counted from the valence-band top, the runs put the level (+3/0) at 0.05 eV.", "With the Fermi level less than 0.25 eV below the conduction-band bottom its energy is below zero, so it would form until it had pushed the Fermi level back.", "The remaining notes are on the crystal's structure and ground state.", "The crystal's relaxation moved far from the starting structure."]}, "run_times": {"this_property": ["Our DFT code, r²SCAN single point, 2 runs (10 atoms): 8 s (36 k-points) and 16 s (144 k-points) on 4 vCPUs (AMD EPYC).", "Our DFT code, r²SCAN single point with band energies (10 atoms, 36 k-points, bands at 99 k-points): 9 s on 16 vCPUs (AMD EPYC).", "Our DFT code, r²SCAN single point with band energies, 2 runs (10 atoms, 36 k-points): 8 s (bands at 15 k-points) and 17 s (bands at 59 k-points) on 4 vCPUs (AMD EPYC).", "Our DFT code, HSE06 single point with band energies (10 atoms, 36 k-points, bands at 6 k-points): 94 s on 16 vCPUs (Intel Xeon).", "Our DFT code, r²SCAN single point with band energies (10 atoms, 100 k-points, bands at 4 k-points): 13 s on 4 vCPUs (Intel Xeon).", "Our DFT code, r²SCAN DFPT Γ-point phonons, permittivity and Born charges with their ground state (10 atoms, 60 k-points, 240-point k-mesh for the density and further k-points of its own for the field's response): 96 s on 16 vCPUs (Intel Xeon).", "pydefect, finite-size charge corrections, 26 runs: 2 to 4 s each on 4 vCPUs (AMD EPYC), summing to 68 s.", "Its runs, timed or not, include those on the perfect crystal, and any on an element, but not those behind its hull of competing phases."]}}